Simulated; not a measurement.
{"formula": "Fe5Co3", "space_group": "C2/m", "property": "magnetic ground state among collinear orders", "method": {"name": "r²SCAN", "program": "dft", "known_error": "On metals of V to Ni other than oxides and halides in our tests, it told rightly whether a magnet has a net moment or is an antiferromagnet in 82 of 96, made strong magnets' net moments 14% too large on average, and gave moments to 13 of 22 that have no magnetic order. Its competing phases and elements may have used any of our builds. Put on one zero, their energies agreed within 0.13 meV per atom in nine of ten, but about one magnetic run in fifty ended in another state."}, "notes": ["The moments are spins alone, and a site's is that within a sphere whose radius is about 0.4 of its atom's shortest bond.", "A label such as Fe1 counts that element's sites, in the structure's order.", "Moments that are too large can reverse the polarisation's sign, as they do in iron.", "r²SCAN puts the magnetic metals Cr, Fe and Co too low in energy beside many of their compounds, so one that has been made can seem unstable, most of all where that element is among its competing phases.", "In our tests r²SCAN made most magnetic metals' net moments too large, a few by over half. A weak moment can be several times too large, and even a large one may not be real."], "caution": "Some of these results are doubtful; see the notes after them.", "structure": {"cell": {"a": 9.038, "b": 2.83, "c": 8.047, "beta": 116.97}, "sites": [["Fe", "2a", 0, 0, 0], ["Fe", "4i", 0.2522, 0, 0.3729], ["Fe", "4i", 0.497, 0, 0.2514], ["Co", "2c", 0, 0, 0.5], ["Co", "4i", 0.2509, 0, 0.8763]], "relaxed_in": "r²SCAN", "starting_structure": "a calculated one from the Alexandria database"}, "values": {"magnetic_order": "ferromagnetic", "kind_of_order_is_decided_in_this_method": true, "net_moment_μB_per_formula_unit": 19.45, "magnetisation_T": 2.47, "site_moments_μB": {"Fe1": 2.9, "Fe2": 2.93, "Fe3": 2.91, "Co1": 1.95, "Co2": 1.99}, "spin_polarisation_at_fermi_level_percent": -27, "list_of_orders": [{"order": "parallel spins", "energy_meV_per_magnetic_atom": 0}, {"order": "spins opposed in none of the Co1–Fe3 pairs at 2.44 Å, none of the Co2–Fe2 pairs at 2.44 Å, none of the Co2–Co2 pairs at 2.45 Å and all of the Co2–Fe1 pairs at 2.46 Å", "energy_meV_per_magnetic_atom": 209}, {"order": "spins opposed in none of the Co1–Fe3 pairs at 2.44 Å, none of the Co2–Fe2 pairs at 2.44 Å, all of the Co2–Co2 pairs at 2.45 Å and none of the Co2–Fe1 pairs at 2.46 Å", "energy_meV_per_magnetic_atom": 308}, {"order": "spins opposed in all of the Co1–Fe3 pairs at 2.44 Å, none of the Co2–Fe2 pairs at 2.44 Å, all of the Co2–Co2 pairs at 2.45 Å and none of the Co2–Fe1 pairs at 2.46 Å", "energy_meV_per_magnetic_atom": 339}]}, "ground_state": {"method": "r²SCAN", "program": "dft", "energy_above_hull_meV_per_atom": 27}, "notes_on_the_results": {"notes": ["By their coarse meshes of k-points, the list's energies can be several meV off.", "The polarisation is averaged over about 0.1 eV, and is negative since it favours the minority spin.", "Another structure of this formula, one from the Materials Project in space group Im-3m, lies 27 meV per atom below the crystal.", "This is the lowest state found from 43 collinear starts. The list's distances and energies, per Fe or Co atom, are from rougher runs with fewer k-points, on the structure relaxed from parallel spins. With the two compared states relaxed and with the full k-points, the best other state lies 203 meV per Fe or Co atom higher. The list leaves out further states, from +311 up."]}}